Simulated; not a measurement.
{"fragment": "Si3H8", "formula": "Si3H8", "face": "Ti₅Si₃(0001)", "about": "Part of a network of reactions for the thermal atomic layer deposition of Ti5Si3 on itself. The slab was cut from the crystal at rev-vdW-DF2's lattice (a = 7.444, c = 5.105 Å), and is 7.7 Å thick, with its lowest 53% of atoms held and Si and Ti outermost. In rev-vdW-DF2 it had the lowest surface energy of 13 endings of 3 low-index faces that aren't polar, each in its smallest cell, at chemical potentials midway between those of the film's equilibria with its two neighbouring solids. It's a magnet in rev-vdW-DF2, with up to 0.3 μB on an atom, and the learned potentials that proposed its structures take no spin. In rev-vdW-DF2's tests of this slab with Cl, CO and an adatom, a finer k-mesh than the energies' moved an energy of adsorption by up to 0.005 eV (0.2%), and more held layers by 0.08 eV (3.8%), where the percentages are of those energies' mean size. The moments lie in the slab's held underside, and the calculated crystal has none. They vary by a few μB a cell with the method and the k-mesh, at little cost in energy. r²SCAN+rVV10 would make the clean slab a stronger magnet, and 10 meV an atom lower than without spin, but that state isn't used.", "method": "Plane-wave PAW DFT. rev-vdW-DF2 made the structures and vibrations, from starts that learned potentials proposed, and r²SCAN+rVV10, optB88-vdW and RPBE are single points on those structures. optB88-vdW is close kin to rev-vdW-DF2, so their agreement shows little, and RPBE has no dispersion, so it binds large fragments too weakly. A star marks what is adsorbed. Each fragment is alone in its cell on a clean face, where a film that grows is crowded and rough. Energies are electronic, with no zero-point energy unless they say so. The slab is Ti54Si36, with its lowest 48 atoms held, in a cell of 1.44 nm² by 25 Å, with a dipole correction. Its k-mesh is 2×2 shifted for structures and 3×3 shifted for energies, which are extrapolated from a Gaussian smearing of 0.2 eV. Each energy had a search for lower electronic states. rev-vdW-DF2's also tested for a magnet, and the other methods have spin only where it found one. Free molecules and solids were relaxed in rev-vdW-DF2 too, in cells and meshes of their own, and each method has one cutoff for them and the slab. Atoms count as bonded within 1.22 times the sum of their covalent radii plus 0.1 Å, and hollows of different stacking aren't told apart. Wavenumbers are with the slab held still, so by the reduced mass the stretch of a bond to one of its atoms is too low, by up to about half where that atom is much the lighter.", "search": "The learned potential PET-MAD relaxed 112 starts, which were made by bringing the free molecule down onto the face, and as that could put its centre on the slab, 48 more that were docked. It then tried 64 changes to the lowest. Another learned potential relaxed 144 more starts. DFT relaxed 5 of the proposed structures.", "known_errors": ["Against 9 binding energies of H, O and small molecules on Ru, Rh and Ir, derived from measurements, the mean absolute error was 0.33 eV (29% of the mean size) in rev-vdW-DF2, 0.49 (43%) in r²SCAN+rVV10, 0.33 (29%) in optB88-vdW and 0.29 (25%) in RPBE. In rev-vdW-DF2, all of them were too strong. RPBE's error is mostly that of NH₃ and two alkanes, which it binds too weakly or not at all. In rev-vdW-DF2, 7 differences between them of over 0.2 eV (0.61 on average) were 25% off, and 100% had the right sign. So rev-vdW-DF2 missed our pass mark (0.2 eV and 25%, with differences under 50% off and 85% right in sign). Trends between faces are barely tested. No measured case had a halogen, a precursor or a large ligand, or was on Mo or a compound.", "A random 75 early fragments were searched again, about three times as hard and from another seed. In rev-vdW-DF2 that found a state over 0.1 eV lower (3% of a mean formation energy) in 6 of them, by at most 0.8 eV. The larger ones among them had had about 50 to 65 starts on PET-MAD, where later ones have 112."], "first_starts_that_became_something_else_on_PET-MAD": {"SiH3SiH2SiH2* + H*": 38, "SiH3SiHSiH3* + H*": 17, "SiH2SiH2SiH2* + 2 H*": 4, "SiH3SiH2* + SiH3*": 3}, "adsorption_energy_eV": {"reaction": "Si3H8(g) → Si3H8*", "rev-vdW-DF2": -2.64, "r²SCAN+rVV10": -2.74, "optB88-vdW": -2.53, "RPBE": -1.47, "range": "1.27 eV, 54% of their mean size (0.21 eV without RPBE)", "signs": "agree"}, "formation_energy_eV": {"reaction": "3 SiH4(g) → Si3H8* + 2 H2(g)", "rev-vdW-DF2": -2.48, "r²SCAN+rVV10": -2.56, "optB88-vdW": -2.33, "RPBE": -1.27, "range": "1.29 eV, 60% of their mean size (0.23 eV without RPBE)", "signs": "agree"}, "desorption": {"about": "Whole, by detailed balance with an ideal gas, assuming that every collision sticks with no barrier, on 15 sites a nm². It may react sooner. The adsorbate's atoms vibrate harmonically on a rigid slab, with imaginary modes and those under 50 cm⁻¹ raised to that, which understates the entropy of what is loosely bound.", "°C": [200, 300, 400], "rev-vdW-DF2_zero_point_change_on_adsorbing_eV": -0.0, "free_energy_of_adsorption_at_10_Pa_eV": {"rev-vdW-DF2": [-1.28, -0.99, -0.71], "r²SCAN+rVV10": [-1.38, -1.1, -0.82], "optB88-vdW": [-1.17, -0.89, -0.61], "RPBE": [-0.11, 0.18, 0.46]}, "log10_rate_constant_per_s": {"rev-vdW-DF2": [-9.7, -4.9, -1.5], "r²SCAN+rVV10": [-10.8, -5.8, -2.3], "optB88-vdW": [-8.5, -3.9, -0.7], "RPBE": [2.8, 5.4, 7.3], "range": [13.6, 11.2, 9.6], "range_without_RPBE": [2.3, 1.9, 1.6]}}, "in_rev-vdW-DF2": {"bonded": "Si to 1 Ti; H to 1 Ti (×3); Si to 3 Ti", "bonds_to_the_slab_Å": {"Si1–Ti(s)": [2.77], "H2–Ti(s)": [1.99], "Si5–Ti(s)": [2.56, 2.57, 2.9], "H6–Ti(s)": [1.85], "H7–Ti(s)": [1.85]}, "own_bonds_Å": {"Si1–H2": 1.55, "Si1–H3": 1.49, "Si1–H4": 1.49, "Si1–Si5": 2.38, "Si5–H6": 1.68, "Si5–H7": 1.68, "Si5–Si8": 2.37, "Si8–H9": 1.5, "Si8–H10": 1.5, "Si8–H11": 1.5}, "bader_charge_e": -0.9, "bader_charges_e": {"Si1": 1.69, "Si5": 0.54, "Si8": 1.93}, "work_function_eV": {"clean": 4.54, "with_it": 4.55}, "d_band_centre_of_the_bonded_atoms_when_clean_eV": 0.95, "moment_of_the_cell_μB": {"clean": 2.07, "with_it": 3.12}, "largest_move_of_a_slab_atom_Å": 0.23, "wavenumbers_cm-1": "46 63 71 102 113 187 198 223 278 366 432 432 459 467 530 545 574 770 827 892 906 912 1119 1163 1271 1314 1360 1761 2120 2143 2147 2152 2160", "poses_and_their_eV_above_it_on_the_structures_mesh": [["Si to 1 Ti; H to 1 Ti (×3); Si to 3 Ti", 0.0], ["Si to 3 Ti; H to 1 Ti (×4); Si to 1 Ti", 0.01], ["Si to 3 Ti; H to 1 Ti (×3); Si to 1 Ti", 0.02], ["Si to 3 Ti; H to 1 Ti (×3)", 0.08]], "structure_Å": "Si1 0.00 0.00 2.79; H2 -0.98 0.57 1.73; H3 0.38 1.19 3.61; H4 -0.84 -0.93 3.61; Si5 1.88 -1.08 1.80; H6 1.34 -2.67 1.65; H7 2.98 0.18 1.65; Si8 2.92 -1.68 3.84; H9 3.28 -0.47 4.65; H10 2.04 -2.57 4.66; H11 4.18 -2.42 3.50; Ti(s) -0.11 0.06 0.02; Ti(s) 1.51 -2.65 -0.19; Ti(s) 3.05 0.02 -0.19"}, "doubts": ["Some of these results are doubtful; see the notes after them."], "notes_on_the_results": {"doubts": ["It has no spin in r²SCAN+rVV10, which would make the slab a stronger magnet. Its energy includes rev-vdW-DF2's change with spin less the clean slab's, of -0.02 eV.", "It had the program's warning on its electronic state: unconfirmed state."]}, "run_times": ["a search for a fragment's poses with the learned potential PET-MAD (101 atoms): 1,584 s on 16 vCPUs (Intel Xeon).", "relaxations with a learned potential, and not DFT (101 atoms): 15 s on one shared H100.", "rev-vdW-DF2 relaxation of a slab, 6 runs (90 to 101 atoms): 360 to 2,052 s each on 16 vCPUs (AMD EPYC, Intel Xeon).", "rev-vdW-DF2 single point on a slab, with a search for lower electronic states, 4 runs (90 to 101 atoms): 38 to 9,352 s each on 16 vCPUs (AMD EPYC, Intel Xeon).", "r²SCAN+rVV10 single point on a slab, with a search for lower electronic states, 2 runs (90 to 101 atoms): 334 to 475 s each on 16 vCPUs (Intel Xeon).", "optB88-vdW single point on a slab, with a search for lower electronic states (90 atoms): 889 s on 16 vCPUs (AMD EPYC).", "RPBE single point on a slab, with a search for lower electronic states (90 atoms): 1,175 s on 16 vCPUs (AMD EPYC).", "rev-vdW-DF2 single point on a slab, with a search for lower electronic states (101 atoms): 3,156 s on 32 vCPUs (Intel Xeon).", "rev-vdW-DF2 force constants of an adsorbate by finite differences in the DFT code, 2 runs (101 atoms): 2,295 to 2,526 s each on 16 vCPUs (Intel Xeon).", "optB88-vdW single point on a slab, with a search for lower electronic states (101 atoms): 306 s on 32 vCPUs (AMD EPYC).", "RPBE single point on a slab, with a search for lower electronic states (101 atoms): 511 s on 32 vCPUs (AMD EPYC)."]}